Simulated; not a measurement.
{"formula": "Co2MnPaO6", "space_group": "P1", "property": "relaxed structure and formation energy", "method": {"name": "r²SCAN+U (U = 2.3 eV on Co and 1.7 eV on Mn)", "program": "dft", "known_error": "On oxides and halides with a U in our tests, it missed measured formation enthalpies by 0.03 eV per atom and volumes by 1% on average."}, "notes": ["The values with spin–orbit coupling rest on a further run, with no atom moved and the spins started along c. All the others leave it out. With Pa to Cm we haven't tested the coupling's effect on the formation energy against measurement, and it can differ much between functionals and between programs.", "The hull is built from a list of measured and predicted phases of these elements, in the same method. Most of those were relaxed by a learned potential and then loosely by DFT, which in a few left the potential's cell as it was.", "The energies of the metals with a U, and of O₂, F₂ and Cl₂, each have a shift that is fitted to measured formation enthalpies.", "A label such as Co1 counts that element's sites, in the structure's order.", "Our list of phases has no other structure of this formula, so none was compared.", "Few compounds of Pa have been made, so a missing competing phase is likelier than usual.", "Protactinium has no stable isotope, so this crystal is radioactive.", "In our tests on oxides, the gap in r²SCAN with a U missed measured ones by 0.5 eV on average, and was about as often too wide as too narrow.", "r²SCAN+U can choose the wrong magnetic order, or give one to a crystal that really has none."], "caution": "Some of these results are doubtful; see the notes after them.", "structure": {"cell": {"a": 5.278, "b": 5.501, "c": 5.543, "alpha": 64, "beta": 63.22, "gamma": 58.37}, "sites": [["Co", "1a", 0, 0, 0], ["Co", "1a", 0.493, 0.477, 0.5108], ["Mn", "1a", 0.2785, 0.2842, 0.1299], ["Pa", "1a", 0.773, 0.7787, 0.6377], ["O", "1a", 0.0807, 0.3682, 0.8625], ["O", "1a", 0.1706, 0.8644, 0.3362], ["O", "1a", 0.3696, 0.6967, 0.8154], ["O", "1a", 0.5462, 0.1899, 0.3355], ["O", "1a", 0.6622, 0.0916, 0.8601], ["O", "1a", 0.8968, 0.5316, 0.3461]], "relaxed_in": "r²SCAN+U (U = 2.3 eV on Co and 1.7 eV on Mn)", "before_relaxation": {"source": "a calculated one from the Alexandria database", "space_group": "P1", "cell": {"a": 5.287, "b": 5.304, "c": 5.66, "alpha": 62.62, "beta": 62.93, "gamma": 60.32}, "sites": [["Co", "1a", 0, 0, 0], ["Co", "1a", 0.4993, 0.5083, 0.4786], ["Mn", "1a", 0.2985, 0.3042, 0.0898], ["Pa", "1a", 0.7908, 0.7983, 0.6079], ["O", "1a", 0.0993, 0.3857, 0.8224], ["O", "1a", 0.1963, 0.9185, 0.3054], ["O", "1a", 0.3781, 0.6911, 0.8189], ["O", "1a", 0.563, 0.2084, 0.3051], ["O", "1a", 0.6823, 0.1047, 0.8217], ["O", "1a", 0.9095, 0.5734, 0.3068]]}}, "values": {"formation_energy_eV_per_atom": -2.323, "energy_above_hull_meV_per_atom": 80, "band_gap_eV": 1.38, "gap_is_direct": false, "least_direct_gap_eV": 1.65, "density_g_per_cm3": 7.04, "volume_Å3_per_atom": 11.79, "magnetic_order": "ferrimagnetic", "kind_of_order_is_decided_in_this_method": true, "net_moment_μB_per_formula_unit": 4.0, "formation_energy_with_spin_orbit_eV_per_atom": -2.334, "band_gap_with_spin_orbit_eV": 1.37, "dimensions_of_bonding": 3, "is_polar": true, "nearest_neighbours_Å": {"Mn–O": 1.93, "Co–O": 1.98, "Pa–O": 2.11}, "neighbours": {"Co1": "6 O (5 at 1.98 to 2.31 and 1 at 2.61 Å) [CoO₆ octahedron, uneven bonds, angles 73 to 109°]", "Co2": "6 O at 2.04 to 2.33 Å [CoO₆ octahedron, uneven bonds, angles 70 to 108°]", "Mn": "6 O (4 at 1.93 to 1.97 and 2 at 2.31 to 2.33 Å) [MnO₆ octahedron, uneven bonds, angles 81 to 101°]", "Pa": "6 O at 2.11 to 2.24 Å [PaO₆ octahedron, angles 80 to 103°]", "O1, O4 and O5": "1 Mn at 1.93 to 1.97 Å, 2 Co (1 at 2.00 to 2.04 and 1 at 2.24 to 2.33 Å) and 1 Pa at 2.19 to 2.24 Å", "O2 and O3": "2 Co at 1.98 to 2.17 Å, 1 Pa at 2.11 to 2.15 Å and 1 Mn at 2.31 to 2.33 Å", "O6": "1 Mn at 1.93 Å, 2 Co at 2.04 and 2.61 Å and 1 Pa at 2.22 Å"}, "shortest_distances_of_other_pairs_Å": {"Co–Mn": 2.96, "Co–Pa": 3.06, "Co–Co": 3.79, "Mn–Pa": 3.79}, "lowest_mixture_of_other_formulas": [{"formula": "MnPa2O6", "space_group": "C2/c", "share_of_atoms": 0.45, "formation_energy_eV_per_atom": -3.568, "structure_is_from": "our own calculations"}, {"formula": "CoO", "space_group": "P6_3mc", "share_of_atoms": 0.2, "formation_energy_eV_per_atom": -1.233, "structure_is_from": "the Materials Project"}, {"formula": "Co3O4", "space_group": "Fd-3m", "share_of_atoms": 0.175, "formation_energy_eV_per_atom": -1.309, "structure_is_from": "the Materials Project"}, {"formula": "CoMn2O4", "space_group": "I4_1/amd", "share_of_atoms": 0.175, "formation_energy_eV_per_atom": -1.839, "structure_is_from": "the Materials Project"}], "energy_above_that_mixture_meV_per_atom": 80}, "notes_on_the_results": {"notes": ["DFT reaches this structure both by itself and after a learned potential has taken the relaxation's first steps. No distortion of lower symmetry was looked for, except any that an order of spins or orbitals brings, so the crystal may be unstable against one.", "Through its 6 O, Co1 shares a face with 1 Pa, edges with 3 Mn, and corners with 6 Co (Co–O–Co 121 to 138°) and 3 Pa. Through its 6 O, Co2 shares a face with 1 Mn, edges with 3 Pa, and corners with 6 Co (Co–O–Co 121 to 138°) and 3 Mn. Through its 6 O, Mn shares a face with 1 Co, edges with 3 Co, and corners with 3 Co and 6 Pa. Through its 6 O, Pa shares a face with 1 Co, edges with 3 Co, and corners with 3 Co and 6 Mn.", "The formation energy is relative to Co's fitted energy, Mn's fitted energy, tetragonal Pa and O₂'s fitted energy.", "The CoO in the mixture lies 4 meV per atom below its usual form, which is in space group Fm-3m (COD 1533087).", "Occupations of the d shells' natural orbitals, out of 1 for each spin, with U = 2.3 eV on Co and 1.7 eV on Mn: Co1, majority 1.00, 0.99 × 4 and minority 0.99, 0.98, 0.14, 0.10, 0.06; Co2, majority 1.00, 0.99 × 4 and minority 0.98 × 2, 0.14, 0.12, 0.05; Mn, majority 1.00, 0.99 × 2, 0.98, 0.47 and minority 0.25, 0.13, 0.09, 0.06 × 2.", "The electrons with a U may settle in several states, and this is the lowest that a search found in this cell.", "The band gap is indirect, from the zone-boundary point k = (0, 0, 0.5) to the zone-boundary point k = (0.5, 0.5, 0). Both edges of the gap belong to the majority spin. The least direct gap within one spin lies at a point near k = (0.38, 0.21, −0.08). Here k is in the reciprocal axes of the conventional cell."]}, "run_times": {"relaxation_and_ground_state": ["The learned potential PET-OMat, first guess at the structure, which DFT may not use (10 atoms): 7 s on 4 vCPUs (AMD EPYC).", "r²SCAN+U single point, 14 runs (10 atoms, spin-polarised): from 40 s (48 k-points, light settings) to 8.5 min (100 k-points) on 4 vCPUs (Intel Xeon), summing to 39 min.", "r²SCAN+U single point, 30 runs (spin-polarised): from 11 s (20 atoms, 40 k-points, light settings) to 2.3 min (10 atoms, 7×7×7 k-mesh) on 16 vCPUs, summing to 15 min.", "r²SCAN+U search for the lowest filling of the orbitals, 3 runs (10 atoms, 3×3×3 k-mesh, spin-polarised, light settings): 59 s to 11 min each on 4 vCPUs (Intel Xeon), summing to 19 min.", "r²SCAN+U relaxation, 3 runs (10 atoms, spin-polarised): from 3.0 min (80 k-points, 8 steps) to 8.2 min (100 k-points, 13 steps) on 16 vCPUs (Intel Xeon), summing to 16 min.", "r²SCAN+U single point with band energies, 3 runs (10 atoms, 7×7×7 k-mesh, spin-polarised): from 30 s (bands at 30 k-points) to 1.8 min (bands at 261 k-points) on 16 vCPUs, summing to 2.8 min.", "r²SCAN+U single point with band energies (10 atoms, 48 k-points, bands at 22 k-points, spin-polarised): 91 s on 4 vCPUs (Intel Xeon).", "r²SCAN+U+SOC single point with band energies (10 atoms, 48 k-points, bands at 22 k-points): 34 s on 16 vCPUs (AMD EPYC).", "Together these used 13 vCPU-hours."]}}